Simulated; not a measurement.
{"title": "On MgF₂(110), In(CH₃)₃ hands one CH₃ to one Mg atom, and leaves with one of the surface's halogen atoms", "sort": "barrier of a ligand exchange", "process": "A model of a step in thermal atomic layer etching. Materials and reagents are varied systematically, so this pair needn't be a known or workable etch.", "equation": "F* + In(CH₃)₃ → CH₃* + InF(CH₃)₂", "notation": "A star marks what is bound to the surface. Each gas is the one written molecule, though some would condense or form dimers, as those of Al and Ga do strongly.", "surface": "MgF₂(110). The reacting atom is one of the top Mg atoms, chosen for its low coordination. It starts with 5 F as neighbours, of which no F is terminal. Only paths that hand the ligand to that atom were searched.", "series": [{"series": "On fluorides and fluorinated surfaces, In(CH₃)₃ hands one CH₃ to a metal atom, and leaves with one of the surface's halogen atoms", "what_changes": "the surface", "here": "MgF₂(110)"}, {"series": "On the (110) face of a rutile difluoride, In(CH₃)₃ hands one CH₃ to a metal atom, and leaves with one of the surface's halogen atoms", "what_changes": "the compound", "here": "MgF₂"}, {"series": "On MgF₂(110), a reagent hands one CH₃ to one Mg atom, and leaves with one of the surface's halogen atoms", "what_changes": "the reagent", "here": "In(CH₃)₃"}, {"series": "On MgF₂(110), M(CH₃)₃ hands one CH₃ to one Mg atom, and leaves with one of the surface's halogen atoms", "what_changes": "the central atom M", "here": "In"}], "method": {"slab": "The slab was cut from the crystal, at r²SCAN+rVV10's lattice, as a stoichiometric and nonpolar one whose ending the learned potential PET-MAD chose. Both its sides were relaxed in r²SCAN+rVV10 before its lowest atoms were held. For this record DFT relaxed all but the 40 held atoms of the slab's 144 (Mg₄₈F₉₆), in a periodic cell of 13.02 by 13.78 Å at 62° (1.58 nm²) that is 25 Å high.", "dft": "Plane-wave PAW DFT in our DFT code, with a cutoff of 570 eV (around which the plane waves fade out), the Γ point alone, Gaussian smearing of 0.02 eV and a dipole correction. Each gas is one molecule in a box, at the same cutoff. Structures were converged on r²SCAN+rVV10's own forces, to 0.03 eV/Å unless a doubt says otherwise, by our optimiser, in which a learned potential only chooses the next point. Each energy is then a single point with a search for lower electronic states, magnetic ones included. The values in HSE06-D3(BJ), rev-vdW-DF2, RPBE and ωB97M-V are such single points on r²SCAN+rVV10's structures, and not those methods' own minima or saddles. RPBE has no dispersion term, so can put a state that dispersion binds, as it does a large adsorbed molecule, far too high. VASP 6.6.1 repeated r²SCAN+rVV10's single points, with its own PAW datasets and a cutoff of 600 eV.", "search": "Paths were searched with the potential PET-MAD (PET-MAD-S 1.6, learned from r²SCAN without spin), with D3(BJ) added. From 48 choices of reacting atoms it relaxed 204 poses with the bonds half made, tried to climb from 41 of them to saddles, and drove the bonds from 20 other starts, and found 21 paths, repeats included. The choices were of these sorts: In goes to a bridging F that isn't bonded to that Mg atom; In goes to a bridging F of the same Mg atom. 2 of the lowest paths were then tried in DFT. The record gives one that runs downhill from the gas if there is one, and otherwise the lowest, preferring those without side reactions. A lower path, or another reaction altogether, may exist. Any barrier between the gas and the path's start wasn't searched for in DFT. Where a path's products lie above its saddle, it was ranked mostly by their energy in the potential. The potential also searched for deeper bound states, from about 30 starts in which the ligand had already passed. In r²SCAN+rVV10, none had a rise to the products over 0.1 eV above the path's largest.", "warnings": "The optimiser's points go through the program's interface for dynamics, which can warn of a trajectory's energy whenever the search jumps to an unrelated structure. A real change of electronic state at a given structure shows against its single point, and is then listed as a doubt."}, "known_errors": ["This sort missed our check against the temperatures at which chlorosilanes begin to exchange Cl for F on fluoride powders, which tests only an order. Over 14 cases, the path's highest point over the free reagent in r²SCAN+rVV10 put 16 of 22 like pairs (73%) in the measured order, where the mark was 75% and chance gives 50%. No other reagent or sort of surface was tested. Si(CH₃)₄, which doesn't react, lay above SiCl₄ on 5 of the 5 fluorides that have both values, where the mark was 5 of 6. No single step's measured barrier was found.", "A search with twice the effort and another seed led DFT to a highest saddle or a product over 0.1 eV lower in 8 of 28 repeated cases (by up to 1.19 eV), and to another sort of outcome in 3. On bare oxides alone, it found a lower one in 4 of 7. A finer k-mesh changed 14 cases' energies by 0.003 eV on average (0.4% of their mean size), and by at most 0.01.", "Molecules and crystals passed our check of the changes between like cases, against measured or tabulated enthalpies, which include the vibrations that these energies lack. r²SCAN+rVV10's mean errors, with their shares of the enthalpies' mean size, were 0.17 eV (5%) for 19 sublimations of halides, 0.10 eV (9%) for 13 gaseous dimers and adducts, 0.31 eV (33%) for 9 gas reactions that each exchange two to four F for Cl (half of it from InF₃ alone) and 0.33 eV (35%) for 4 reactions that form gaseous acetylacetonates. In the first two groups its values mostly lie above the enthalpies. On r²SCAN+rVV10's structures the four shares were 4, 8, 50 and 52% in HSE06-D3(BJ); 11, 10, 39 and 46% in rev-vdW-DF2; 43, 42, 41 and 53% in RPBE; 4, 5, 35 and 24% in ωB97M-V.", "Energies are electronic ones, extrapolated to no smearing, with no zero-point, thermal or entropy terms and no spin–orbit coupling. They hold for this slab and coverage, and the slab's size wasn't varied for this case."], "doubts": ["Some of these results are doubtful; see the notes after them."], "reacting_bonds": {"site_and_mechanism": "In goes to a bridging F that isn't bonded to that Mg atom", "bonds_to_form": ["C150–Mg47", "In145–F129"], "bonds_to_break": ["In145–C150"], "bonds_free_to_break_or_stay": ["F129–Mg20", "F129–Mg22"]}, "outcome": "No saddle was found on this path. The atoms were dragged into the product's bonding, and fell out of it when they were let go. So as far as it was followed, the step needs only the rise to the products apart. The rest of the way to the gas wasn't calculated.", "values": [{"quantity": "rise with no saddle", "definition": "The energy of the products apart less that of the adsorbed complex. r²SCAN+rVV10 found no saddle on the way. The other methods didn't test for one.", "eV": {"r²SCAN+rVV10": 2.96, "HSE06-D3(BJ)": 2.85, "rev-vdW-DF2": 2.49, "RPBE": 1.37, "ωB97M-V": 2.91, "r²SCAN+rVV10 in VASP": 2.99}, "agreement": "The slab's 4 methods with dispersion span 0.47 eV, or 16% of r²SCAN+rVV10's value."}, {"quantity": "largest rise", "definition": "Each method's own largest rise from one state to a later one, between the reactants and the products, among the states that it calculated. In r²SCAN+rVV10 it's from the adsorbed complex to the products apart.", "eV": {"r²SCAN+rVV10": 2.96, "HSE06-D3(BJ)": 2.85, "rev-vdW-DF2": 2.49, "RPBE": 1.68, "ωB97M-V": 2.91, "r²SCAN+rVV10 in VASP": 2.99}, "agreement": "The slab's 4 methods with dispersion span 0.47 eV, or 16% of r²SCAN+rVV10's value."}, {"quantity": "adsorption energy", "definition": "The energy of the adsorbed complex less that of the reactants apart. It's negative where the gas binds, before it reacts. Only places near the reacting sites were searched.", "eV": {"r²SCAN+rVV10": -1.28, "HSE06-D3(BJ)": -1.17, "rev-vdW-DF2": -0.87, "RPBE": 0.31, "ωB97M-V": -1.18, "r²SCAN+rVV10 in VASP": -1.3}, "agreement": "The slab's 4 methods with dispersion agree on the sign, and span 0.41 eV, or 32% of r²SCAN+rVV10's value. RPBE, without dispersion, has the opposite sign to r²SCAN+rVV10."}, {"quantity": "reaction energy", "definition": "The energy of the products apart less that of the reactants apart. It's negative where the step releases energy. The surface after was relaxed from this path's end, and may not be in its lowest form.", "eV": {"r²SCAN+rVV10": 1.68, "HSE06-D3(BJ)": 1.68, "rev-vdW-DF2": 1.63, "RPBE": 1.68, "ωB97M-V": 1.72, "r²SCAN+rVV10 in VASP": 1.69}, "agreement": "The slab's 4 methods with dispersion agree on the sign, and span 0.09 eV, or 5% of r²SCAN+rVV10's value. RPBE, without dispersion, has the same sign as r²SCAN+rVV10."}], "notes": ["Once the gas had left, the ligand moved to another atom, from Mg47 to Mg20 and Mg22.", "DFT also converged a saddle of a proposed path, at -0.07 eV from the reactants apart, which isn't on the path that is given."], "states": {"about": "All of these are r²SCAN+rVV10's, unless a key names another method. An atom's number is its place in the cell, and a bonded neighbour is any atom within about 1.3 times the sum of the covalent radii, which at a saddle can be a mere contact. Energies count from the surface before the step, with any arriving gas far away. Stiff vibrations are the harmonic ones above 1300 cm⁻¹, of the atoms around the reacting bonds alone. A slab's gap and edges are those of the whole thin slab at its k-points, surface states and underside included, so they aren't the material's own. Where a molecule has no bound empty level, its LUMO is a state of its box. The dipole is the whole cell's, and is positive where its positive end is on top.", "in_order": [{"state": "the surface before the step", "is": "a minimum", "lengths_Å": {"F129–Mg20": 1.9, "F129–Mg22": 1.9}, "bonded_neighbours_Å": {"Mg20": "F136 1.90, F129 1.90, F94 2.03, F128 2.03, F127 2.07, F95 2.08", "Mg22": "F129 1.90, F130 1.90, F97 2.03, F96 2.03, F98 2.08, F95 2.08", "Mg47": "F111 1.91, F96 1.96, F128 1.96, F121 1.96, F118 1.96", "F129": "Mg22 1.90, Mg20 1.90"}, "bader_charges_e": {"Mg20": 1.79, "Mg22": 1.79, "Mg47": 1.8, "F129": -0.89}, "gap_eV": {"r²SCAN+rVV10": 6.8, "HSE06-D3(BJ)": 8.13}, "band_edges_from_the_vacuum_eV": {"r²SCAN+rVV10": {"highest_filled": -9.2, "lowest_empty": -2.39}, "HSE06-D3(BJ)": {"highest_filled": -10.34, "lowest_empty": -2.21}}, "dipole_e_Å": 0.0}, {"state": "the arriving gas", "is": "a molecule of InC₃H₉", "lengths_Å": {"In145–C150": 2.17}, "stiff_vibrations_per_cm": [1451, 1452, 3034, 3106, 3128], "bonded_neighbours_Å": {"In145": "C146 2.17, C150 2.17, C154 2.17", "C150": "H153 1.09, H152 1.09, H151 1.09, In145 2.17"}, "bader_charges_e": {"In145": 1.23, "C150": -0.38}, "homo_lumo_gap_eV": {"r²SCAN+rVV10": 4.75, "HSE06-D3(BJ)": 5.39}}, {"state": "the adsorbed complex", "is": "a minimum off the path, the lowest that was found with the gas whole, which may lie at another site", "energy_eV": -1.28, "lengths_Å": {"In145–C150": 2.22, "C146–Mg48": 2.49, "C150–Mg47": 2.51}, "stiff_vibrations_per_cm": [1457, 1500, 2987, 3053, 3109], "bonded_neighbours_Å": {"Mg47": "F121 1.97, F111 1.98, F128 1.99, F118 1.99, F96 1.99, C150 2.51", "Mg48": "F121 1.97, F124 1.98, F114 1.98, F99 1.99, F96 2.00, C146 2.49", "In145": "C154 2.14, C150 2.22, C146 2.23, Mg22 3.34", "C146": "H148 1.09, H149 1.10, H147 1.10, In145 2.23, Mg48 2.49", "C150": "H152 1.09, H151 1.10, H153 1.10, In145 2.22, Mg47 2.51"}, "bader_charges_e": {"Mg47": 1.79, "Mg48": 1.79, "In145": 1.39, "C146": -0.52, "C150": -0.51, "sum over the atoms from the gas": 0.04}, "gap_eV": {"r²SCAN+rVV10": 4.55, "HSE06-D3(BJ)": 5.28}, "dipole_e_Å": 0.34, "other_bonds_since_the_reactants": "Mg22–In145 and Mg48–C146 formed"}, {"state": "the path's start", "is": "a minimum", "energy_eV": -1.23, "lengths_Å": {"C150–Mg47": 3.1, "In145–F129": 2.41, "In145–C150": 2.2, "F129–Mg20": 1.98, "F129–Mg22": 1.96}, "other_bonds_since_the_reactants": "Mg48–C146 formed"}, {"state": "the path's end", "is": "no minimum, but the point to which the atoms were dragged", "energy_eV": -0.68, "lengths_Å": {"C150–Mg47": 2.25, "In145–F129": 2.26, "In145–C150": 2.8, "F129–Mg20": 2.05, "F129–Mg22": 1.98}, "other_bonds_since_the_reactants": "Mg47–In145, Mg48–C146 and F130–In145 formed"}, {"state": "the surface after the step", "is": "a minimum", "lengths_Å": {"C150–Mg47": 3.82}, "stiff_vibrations_per_cm": [1458, 1466, 2976, 3027, 3043], "bonded_neighbours_Å": {"Mg20": "F136 1.91, F94 2.03, F128 2.04, F95 2.06, F127 2.12, C150 2.25", "Mg22": "F130 1.91, F97 2.04, F96 2.04, F95 2.06, F98 2.12, C150 2.24", "Mg47": "F111 1.91, F121 1.96, F118 1.96, F96 1.96, F128 1.96", "C150": "H151 1.10, H152 1.10, H153 1.10, Mg22 2.24, Mg20 2.25"}, "bader_charges_e": {"Mg20": 1.77, "Mg22": 1.77, "Mg47": 1.8, "C150": -0.71}, "gap_eV": {"r²SCAN+rVV10": 4.05, "HSE06-D3(BJ)": 4.88}, "band_edges_from_the_vacuum_eV": {"r²SCAN+rVV10": {"highest_filled": -6.37, "lowest_empty": -2.32}, "HSE06-D3(BJ)": {"highest_filled": -7.01, "lowest_empty": -2.13}}, "dipole_e_Å": 0.08, "other_bonds_since_the_reactants": "Mg20–C150 and Mg22–C150 formed"}, {"state": "the leaving gas", "is": "a molecule of InC₂H₆F", "lengths_Å": {"In145–F129": 1.99}, "bonded_neighbours_Å": {"F129": "In145 1.99", "In145": "F129 1.99, C154 2.13, C146 2.13"}, "bader_charges_e": {"F129": -0.77, "In145": 1.41}, "homo_lumo_gap_eV": {"r²SCAN+rVV10": 5.31, "HSE06-D3(BJ)": 6.0}}]}, "structures": {"about": "Positions in Å of the reacting groups and the atoms that hold them, with the vacuum along +z. The minima and saddles are r²SCAN+rVV10's. The slab is periodic in its plane, so two bonded atoms may be printed a cell apart.", "the path's start": "Mg20 13.03 1.52 13.89; Mg22 13.00 4.58 13.81; Mg47 16.27 3.02 13.72; Mg48 16.26 6.06 13.83; F94 11.00 1.55 13.97; F95 12.93 3.03 12.52; F96 15.01 4.52 13.73; F97 10.99 4.54 13.93; F98 12.96 6.10 12.48; F111 16.29 3.03 11.80; F118 17.52 1.50 13.79; F121 17.50 4.52 13.83; F127 12.96 -0.01 12.52; F128 15.02 1.51 13.73; F129 13.20 3.10 15.07; F130 13.00 6.05 15.02; F136 13.05 0.04 15.07; In145 14.69 3.64 16.88; C146 15.80 5.50 16.40; H147 16.77 5.30 15.94; H148 15.13 6.14 15.83; H149 16.02 6.04 17.32; C150 15.90 1.83 16.56; H151 15.26 1.02 16.19; H152 16.82 1.92 15.98; H153 16.24 1.55 17.56; C154 13.04 3.71 18.25; H155 12.52 2.75 18.26; H156 13.37 3.94 19.27; H157 12.34 4.49 17.93", "the surface after the step": "Mg20 13.01 1.55 13.98; Mg22 13.01 4.51 13.97; Mg47 16.28 3.04 13.71; Mg48 16.28 6.07 13.71; F94 10.98 1.52 13.92; F95 13.02 3.03 12.55; F96 15.05 4.56 13.89; F97 10.98 4.56 13.89; F98 13.01 6.06 12.52; F111 16.27 3.04 11.80; F118 17.51 1.52 13.89; F121 17.51 4.55 13.89; F127 13.01 0.02 12.52; F128 15.05 1.52 13.92; F130 13.01 6.07 15.07; F136 13.01 -0.02 15.07; C150 13.00 3.05 15.66; H151 13.29 2.11 16.15; H152 13.67 3.78 16.13; H153 12.02 3.27 16.12"}, "notes_on_the_results": {"doubts": ["The path was followed only to where the leaving halogen is still bonded to the surface, so a saddle may follow, and the rise may be larger."]}, "run_times": ["search for a molecule's low forms with the learned potential OrbMol-v2, 2 runs (10 to 13 atoms): 16 to 18 s each on 8 vCPUs (AMD EPYC).", "search for the step's paths with the learned potential PET-MAD and D3(BJ) (157 atoms): 3,108 s on 16 vCPUs (Intel Xeon).", "r²SCAN+rVV10 relaxation in our DFT code, with the learned potential PET-MAD choosing the steps, 12 runs (144 to 157 atoms): 34 to 410 s each on 16 vCPUs (AMD EPYC, Intel Xeon).", "r²SCAN+rVV10 single point in our DFT code, with a search for lower electronic states, 14 runs (144 to 157 atoms): 54 to 174 s each on 16 vCPUs (AMD EPYC, AMD EPYC 9755, Intel Xeon, Intel Xeon 6975P-C).", "r²SCAN+rVV10 relaxation of a molecule in our DFT code, with the learned potential PET-MAD choosing the steps, 3 runs (10 to 13 atoms): 24 to 37 s each on 8 vCPUs (AMD EPYC).", "r²SCAN+rVV10 single point of a molecule in our DFT code, with a search for lower electronic states, 5 runs (10 to 13 atoms): 34 to 58 s each on 8 vCPUs (AMD EPYC, Intel Xeon).", "r²SCAN+rVV10 search for saddles and their ends in our DFT code, with the learned potential PET-MAD choosing the steps (157 atoms): 3,814 s on 16 vCPUs (AMD EPYC).", "rev-vdW-DF2 single point of a molecule in our DFT code, with a search for lower electronic states, 4 runs (10 to 13 atoms): 19 to 43 s each on 8 vCPUs (AMD EPYC).", "RPBE single point of a molecule in our DFT code, with a search for lower electronic states, 4 runs (10 to 13 atoms): 10 to 28 s each on 8 vCPUs (AMD EPYC).", "HSE06-D3(BJ) single point of a molecule in our DFT code, with a search for lower electronic states, 3 runs (10 to 13 atoms): 25 to 63 s each on 8 vCPUs (AMD EPYC).", "ωB97M-V single point of a molecule in our DFT code, with a search for lower electronic states, 2 runs (10 to 13 atoms): 60 to 87 s each on 8 vCPUs (AMD EPYC).", "rev-vdW-DF2 single point in our DFT code, with a search for lower electronic states, 3 runs (144 to 147 atoms): 40 to 110 s each on 16 vCPUs (AMD EPYC, Intel Xeon).", "RPBE single point in our DFT code, with a search for lower electronic states, 3 runs (144 to 147 atoms): 31 to 68 s each on 16 vCPUs (AMD EPYC, Intel Xeon).", "HSE06-D3(BJ) single point in our DFT code, with a search for lower electronic states (144 atoms): 401 s on 16 vCPUs (Intel Xeon).", "ωB97M-V single point in our DFT code, with a search for lower electronic states (144 atoms): 1,090 s on 16 vCPUs (Intel Xeon).", "rev-vdW-DF2 single points on 2 structures in our DFT code, with a search for lower electronic states (157 atoms): 191 s on 16 vCPUs (AMD EPYC 9755).", "RPBE single points on 2 structures in our DFT code, with a search for lower electronic states (157 atoms): 166 s on 16 vCPUs (Intel Xeon).", "HSE06-D3(BJ) single points on 2 structures in our DFT code, with a search for lower electronic states (157 atoms): 33 s on one H100.", "ωB97M-V single points on 2 structures in our DFT code, with a search for lower electronic states (157 atoms): 67 s on one H100.", "r²SCAN+rVV10 force constants by finite differences in our DFT code, 3 runs (144 to 157 atoms): 516 to 741 s each on 16 vCPUs (Intel Xeon).", "r²SCAN+rVV10 force constants by finite differences in our DFT code, 2 runs (10 to 13 atoms): 63 to 191 s each on 8 vCPUs (AMD EPYC).", "search for bound states with the learned potential PET-MAD and D3(BJ) (157 atoms): 526 s on 16 vCPUs (AMD EPYC).", "HSE06-D3(BJ) single point in our DFT code, with a search for lower electronic states (144 atoms): 17 s on one H100.", "ωB97M-V single point in our DFT code, with a search for lower electronic states, 2 runs (144 to 147 atoms): 32 to 35 s each on one H200.", "search for low forms with the learned potential PET-MAD and D3(BJ) (147 atoms): 1,009 s on 16 vCPUs (AMD EPYC).", "HSE06-D3(BJ) single point in our DFT code, with a search for lower electronic states (147 atoms): 17 s on one H200.", "r²SCAN+rVV10 relaxation of a molecule in our DFT code, with the learned potential OrbMol-v2 choosing the steps, 2 runs (10 to 13 atoms): 21 to 29 s each on 16 vCPUs (AMD EPYC).", "HSE06-D3(BJ) single point of a molecule in our DFT code, with a search for lower electronic states (13 atoms): 15 s on one H200.", "ωB97M-V single point of a molecule in our DFT code, with a search for lower electronic states, 2 runs (10 to 13 atoms): 16 to 29 s each on one H200.", "a run of our DFT code that needed more memory (10 atoms): 86 s on 8 vCPUs (AMD EPYC)."]}